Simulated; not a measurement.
{"formula": "KCaCrO4", "space_group": "P2_1/m", "property": "orbital make-up of the electronic states", "method": {"name": "r²SCAN+U (U = 1 eV on Cr), with Löwdin's projections of the states", "program": "our DFT code", "known_error": "In our tests on eleven compounds of Cr to Ni, VASP's U, which acts on other orbitals than our DFT code's, gave the d states 1 to 9 points more of the valence edge, in one made the lowest empty state another band's, and moved the d states' centre up by up to 0.4 eV and the anion's p down by up to 0.6 in the five where those were compared, while another choice of orbitals often changes a share by 10 to 60% of itself."}, "notes": ["Our DFT code projects the states on free atoms' orbitals, made orthogonal by Löwdin's method, and our own script averages over energy, so counts and shares are approximate.", "A shell's centre is the mean energy of the middle 80% of its filled states, over all its element's atoms, and its marks are the means around their 10% and 90% points. Its count includes its share of the bonds, so a formally empty shell has one too.", "What a shell has below the lowest energy that is counted, as in the 2s bands of N, O and F, is left out, so its count can be short.", "Energies are from the valence-band top, and states are counted down to −12 eV, or −17 for K 3p. A shell may have gaps between its marks, so its centre is a mean and needn't be a level. Weight in a distant band can pull a mark far out, and the centre too.", "The U lowers the filled states of the shell that it acts on and raises the empty ones, so these figures depend on its size.", "The shares of the highest filled and the lowest empty state are means over any states that are degenerate with them. Those within 0.3 eV can differ, since a flatter band nearby can outweigh that state.", "The rest of the states lies in shells that aren't named, such as most elements' outer s, or in no orbital, as between the atoms. Most metals' empty p shells aren't projected on, so their neighbours' counts and shares take in part of that weight.", "The empty d shell of Ca is projected on for the shares, and not for the counts.", "The d shell of Ca is wide enough to take in part of the neighbours' states, so its weight in the filled states can be too high.", "The remaining notes are on the crystal's structure and ground state.", "r²SCAN+U can choose the wrong magnetic order, or give one to a crystal that really has none."], "caution": "The crystal's structure or ground state is in some doubt; see the notes after the results.", "values": {"filled_shells": {"K 3p": {"electrons_per_atom": 6.0, "centre_eV": -13.57, "lower_mark_eV": -13.6, "upper_mark_eV": -13.5}, "Cr 3d": {"electrons_per_atom": 4.0, "centre_eV": -5.09, "lower_mark_eV": -5.8, "upper_mark_eV": -1.7}, "O 2p": {"electrons_per_atom": 4.9, "centre_eV": -3.99, "lower_mark_eV": -5.5, "upper_mark_eV": -2.6}}, "shares_within_0.3_eV_of_the_valence_band_top_percent": {"O 2p": 47, "Cr 3d": 46, "Ca 3d": 2, "the rest": 5}, "shares_within_0.3_eV_of_the_conduction_band_bottom_percent": {"Cr 3d": 57, "O 2p": 34, "Ca 3d": 2, "the rest": 7}, "shares_of_the_highest_filled_state_percent": {"O 2p": 50, "Cr 3d": 45, "Ca 3d": 1, "the rest": 3}, "shares_of_the_lowest_empty_state_percent": {"Cr 3d": 57, "O 2p": 30, "Ca 3d": 2, "the rest": 11}, "other_spins_edge_below_the_valence_band_top_eV": 2.3, "other_spins_edge_above_the_conduction_band_bottom_eV": 0.81, "top_and_bottom_have_opposite_spins": false}, "structure": {"cell": {"a": 5.736, "b": 5.703, "c": 7.191, "beta": 106.96}, "sites": [["K", "2e", 0.2026, 0.25, 0.4297], ["Ca", "2e", 0.2872, 0.25, 0.9533], ["Cr", "2e", 0.7418, 0.25, 0.8235], ["O", "2e", 0.9331, 0.25, 0.6836], ["O", "2e", 0.9302, 0.25, 0.0536], ["O", "4f", 0.4535, 0.5187, 0.2028]], "relaxed_in": "r²SCAN+U (U = 1 eV on Cr)", "starting_structure": "a calculated one from the Alexandria database"}, "ground_state": {"method": "r²SCAN+U", "program": "our DFT code", "energy_above_hull_meV_per_atom": 81, "magnetic_order": "ferromagnetic", "kind_of_order_is_decided_in_this_method": false}, "notes_on_the_results": {"notes": ["The highest energy at which K 3p holds most of the states is −13.48 eV, and the next band begins 7.45 eV above that.", "The remaining notes are on the crystal's structure and ground state.", "The magnetic order is undecided, since the lowest states are too close to rank with confidence.", "The gap depends on the order: in r²SCAN+U and on the same k-points, another state, with opposed spins and no net moment, has a gap that is 0.19 eV wider.", "The electrons with a U may settle in several states, and this is the lowest that a search found in this cell.", "In our tests on oxides of tetravalent or pentavalent Cr, so narrow a gap in r²SCAN with a U was typically a quarter of HSE06's. So it may be several times too narrow, though the only one that we could set against measurement was too wide."]}, "run_times": {"this_property": ["Our DFT code, r²SCAN+U single point with density of states, 2 runs (14 atoms, 150 k-points, 800-point k-mesh for the density of states, spin-polarised): 85 to 93 s each on 16 vCPUs (Intel Xeon).", "Of these, the runs added for the analysis of the shells (methods run: r²SCAN+U) used 25 vCPU-minutes.", "Of these, the runs added for the analysis of the band edges (methods run: r²SCAN+U) used 23 vCPU-minutes.", "A calculation may also rest on runs that weren't added for it."]}}